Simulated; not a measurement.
{"formula": "CaNiF4", "space_group": "C2/c", "property": "Bader charges", "method": {"name": "r²SCAN+U (U = 2.4 eV on Ni), with Bader's analysis of the density", "program": "our DFT code", "known_error": "In our tests on over 100 crystals, our DFT code's and VASP's mean charges of an element differed by 0.01 e in the median, and by about 0.3 e at most, in perchlorates, where our DFT code's match a calculation with all the electrons."}, "notes": ["A Bader charge is not an oxidation state: in a salt it's usually smaller, and in an alloy it also counts how the atoms share the space.", "Our own script averages the atoms' charges, and gives any maximum of the density on a bond between two like atoms of a non-metal or metalloid to those atoms.", "The remaining notes are on the crystal's structure and ground state.", "In our tests on five chlorides and bromides, the gap in r²SCAN with a U was up to 1.5 eV too narrow. We have tested no fluoride, whose gap may be several eV too narrow.", "r²SCAN+U can choose the wrong magnetic order, or give one to a crystal that really has none."], "caution": "The crystal's structure or ground state is in some doubt; see the notes after the results.", "values": {"mean_charges_e": {"Ca": 1.7, "Ni": 1.5, "F": -0.8}, "mean_basin_volumes_Å3": {"Ca": 11.3, "Ni": 9.2, "F": 13.5}}, "structure": {"cell": {"a": 6.873, "b": 10.827, "c": 5.104, "beta": 128.38}, "sites": [["Ca", "4e", 0, 0.1396, 0.25], ["Ni", "4e", 0, 0.5827, 0.25], ["F", "8f", 0.1509, 0.2921, 0.6506], ["F", "8f", 0.2405, 0.4663, 0.242]], "relaxed_in": "r²SCAN+U (U = 2.4 eV on Ni)", "starting_structure": "a calculated one from the Alexandria database"}, "ground_state": {"method": "r²SCAN+U", "program": "our DFT code", "energy_above_hull_meV_per_atom": 48, "magnetic_order": "ferromagnetic", "kind_of_order_is_decided_in_this_method": false}, "notes_on_the_results": {"notes": ["The remaining notes are on the crystal's structure and ground state.", "The magnetic order is undecided, since the lowest states are too close to rank with confidence."]}, "run_times": {"this_property": ["Our DFT code, r²SCAN+U single point with Bader charges (12 atoms, 280 k-points, spin-polarised): 29 s on 16 vCPUs (AMD EPYC)."]}}